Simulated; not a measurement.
{"formula": "BaCa3(CO3)4", "space_group": "R32", "property": "Raman spectrum", "method": {"name": "harmonic modes at Γ, from force constants, Born charges and Raman tensors by perturbation theory in r²SCAN, with Placzek's formula for a powder's areas at 532 nm and 300 K, off resonance", "program": "The DFT code, with our own scripts for the modes, their symmetries and their areas", "known_error": "In our tests on 40 insulators, half of 110 measured Raman lines were met within 1.4%, and nine in ten within 7%; none of those crystals had an imaginary mode at Γ."}, "notes": ["Strongest means of largest area. Widths aren't calculated, and a narrow line may stand taller.", "Only a few kinds of bond are examined in naming a mode's motion, so it may also stretch others.", "Stability away from Γ wasn't calculated.", "The remaining notes are on the crystal's structure and ground state.", "The gap in r²SCAN is typically 20 to 30% too narrow, by our tests."], "caution": "Some of these results are doubtful; see the notes after them.", "structure": {"cell": {"a": 10.248, "c": 8.893}, "sites": [["Ba", "3a", 0, 0, 0], ["Ca", "9d", 0.5388, 0, 0], ["C", "3b", 0, 0, 0.5], ["C", "9e", 0.4599, 0, 0.5], ["O", "9e", 0.5864, 0, 0.5], ["O", "9e", 0.8742, 0, 0.5], ["O", "18f", 0.003, 0.2089, 0.8165]], "relaxed_in": "r²SCAN", "starting_structure": "a calculated one from the Alexandria database"}, "values": {"lines_allowed_by_symmetry": 26, "strongest_line_cm-1": null, "strongest_line_percent_of_area": null, "strongest_line_efficiency_1e-9_per_cm_per_sr": null, "total_efficiency_1e-9_per_cm_per_sr": null, "lines": [{"frequency_cm-1": 25, "symmetry": "E", "area_percent_of_strongest": null, "kinetic_energy_and_motion": "O 52%, Ba 34%"}, {"frequency_cm-1": 88, "symmetry": "E", "area_percent_of_strongest": null, "kinetic_energy_and_motion": "O 58%, Ca 25%; shifts CO₃ groups"}, {"frequency_cm-1": 97, "symmetry": "E", "area_percent_of_strongest": null, "kinetic_energy_and_motion": "O 63%, Ca 15%; shifts CO₃ groups"}, {"frequency_cm-1": 100, "symmetry": "A1", "area_percent_of_strongest": null, "kinetic_energy_and_motion": "O 56%, Ca 30%; shifts CO₃ groups"}, {"frequency_cm-1": 157, "symmetry": "E", "area_percent_of_strongest": null, "kinetic_energy_and_motion": "O 76%, Ca 17%"}, {"frequency_cm-1": 173, "symmetry": "E", "area_percent_of_strongest": null, "kinetic_energy_and_motion": "O 59%, Ca 24%"}, {"frequency_cm-1": 191, "symmetry": "E", "area_percent_of_strongest": null, "kinetic_energy_and_motion": "O 60%, Ca 27%; shifts CO₃ groups"}, {"frequency_cm-1": 215, "symmetry": "E", "area_percent_of_strongest": null, "kinetic_energy_and_motion": "O 65%, Ca 32%"}, {"frequency_cm-1": 220, "symmetry": "A1", "area_percent_of_strongest": null, "kinetic_energy_and_motion": "O 56%, Ca 43%"}, {"frequency_cm-1": 253, "symmetry": "E", "area_percent_of_strongest": null, "kinetic_energy_and_motion": "O 82%; turns CO₃ groups"}, {"frequency_cm-1": 283, "symmetry": "E", "area_percent_of_strongest": null, "kinetic_energy_and_motion": "O 69%, Ca 27%"}, {"frequency_cm-1": 297, "symmetry": "E", "area_percent_of_strongest": null, "kinetic_energy_and_motion": "O 49%, Ca 44%"}, {"frequency_cm-1": 319, "symmetry": "E", "area_percent_of_strongest": null, "kinetic_energy_and_motion": "O 53%, Ca 42%"}, {"frequency_cm-1": 333, "symmetry": "A1", "area_percent_of_strongest": null, "kinetic_energy_and_motion": "O 69%, Ca 26%"}, {"frequency_cm-1": 688, "symmetry": "E", "area_percent_of_strongest": null, "kinetic_energy_and_motion": "O 92%; bends CO₃ groups"}, {"frequency_cm-1": 697, "symmetry": "E", "area_percent_of_strongest": null, "kinetic_energy_and_motion": "O 92%; bends CO₃ groups"}, {"frequency_cm-1": 699, "symmetry": "A1", "area_percent_of_strongest": null, "kinetic_energy_and_motion": "O 92%; bends CO₃ groups"}, {"frequency_cm-1": 712, "symmetry": "E", "area_percent_of_strongest": null, "kinetic_energy_and_motion": "O 90%; bends CO₃ groups"}, {"frequency_cm-1": 862, "symmetry": "E", "area_percent_of_strongest": null, "kinetic_energy_and_motion": "C 78%, O 22%; bends CO₃ groups"}, {"frequency_cm-1": 1093, "symmetry": "A1", "area_percent_of_strongest": null, "kinetic_energy_and_motion": "O 100%; stretches C–O symmetrically"}, {"frequency_cm-1": 1104, "symmetry": "E", "area_percent_of_strongest": null, "kinetic_energy_and_motion": "O 99%; stretches C–O symmetrically"}, {"frequency_cm-1": 1106, "symmetry": "A1", "area_percent_of_strongest": null, "kinetic_energy_and_motion": "O 100%; stretches C–O symmetrically"}, {"frequency_cm-1": 1407, "symmetry": "E", "area_percent_of_strongest": null, "kinetic_energy_and_motion": "C 73%, O 27%; stretches C–O antisymmetrically"}, {"frequency_cm-1": 1429, "symmetry": "E", "area_percent_of_strongest": null, "kinetic_energy_and_motion": "C 73%, O 27%; stretches C–O antisymmetrically"}, {"frequency_cm-1": 1432, "symmetry": "A1", "area_percent_of_strongest": null, "kinetic_energy_and_motion": "C 73%, O 27%; stretches C–O antisymmetrically"}, {"frequency_cm-1": 1483, "symmetry": "E", "area_percent_of_strongest": null, "kinetic_energy_and_motion": "C 73%, O 27%; stretches C–O antisymmetrically"}], "optical_modes_by_where_symmetry_allows_them": {"Raman": "7A1", "infrared": "12A2", "Raman and infrared": "19E"}, "mean_electronic_permittivity": 2.61}, "ground_state": {"method": "r²SCAN", "program": "dft", "energy_above_hull_meV_per_atom": 21, "magnetic_order": "none"}, "notes_on_the_results": {"notes": ["Its lines under 50 cm⁻¹ aren't counted among the strongest, in the shares or in the efficiencies. They lie close to the laser's own line, and their areas go nearly as the inverse square of an unsure frequency. As calculated, and in percent of the strongest line above 50 cm⁻¹, the area is 80 at 25 cm⁻¹.", "By the unsettled areas, the line of largest area above 50 cm⁻¹, at 1106 cm⁻¹ and of symmetry A1, has an efficiency of 27.7 × 10⁻⁹ per cm and steradian, and 24% of the area of all the transverse lines above 50 cm⁻¹. Together, they have 115 × 10⁻⁹ per cm and steradian.", "The line at 253 cm⁻¹ is 71% as strong as the strongest, so the calculation's error could make them change places.", "No strongest line or area counts as a value, since the structure is unstable as calculated.", "In the vibration at 1106 cm⁻¹, with the largest move of an atom taken as 0.1 Å, the first-order changes of length include +0.03 to +0.11 Å for C–O (1.28 to 1.30 Å long), −0.07 to −0.02 Å for Ca–O (2.29 to 2.38 Å long, and changing most at 2.29) and −0.03 Å for Ba–O (2.68 Å long).", "For the three strongest lines above 50 cm⁻¹ by the unsettled areas, the sites with at least 15% of the kinetic energy are: O3 (63%) and O1 (34%) in the A1 line at 1106 cm⁻¹; O3 (47%) and O1 (26%) in the E line at 253 cm⁻¹; O2 (46%), Ca (32%) and O3 (17%) in the E line at 215 cm⁻¹. An element's sites are numbered in the structure's order.", "An imaginary frequency means that in r²SCAN the crystal would distort along that vibration. Moving the atoms along the vibration at 44i cm⁻¹ would lower the space group to R3.", "Polar modes are given at their transverse frequencies, with only the Raman area that is scattered within about 15 cm⁻¹ of those. Their longitudinal and oblique waves scatter at other frequencies, up to 1577 cm⁻¹, and are left out of the lines, the total and the shares.", "An imaginary mode, A2 at 44i cm⁻¹, isn't Raman-active, and so isn't among the lines."]}, "run_times": {"this_property": ["r²SCAN DFPT Γ-point phonons, permittivity and Born charges with their ground state (20 atoms, 54 k-points, further k-points of its own for the field's response): 68 s on 16 vCPUs (Intel Xeon).", "r²SCAN DFPT Raman tensors and χ⁽²⁾ with their ground state (20 atoms, 3×3×3 k-mesh, further k-points of its own for the field's response): 62 s on 16 vCPUs (Intel Xeon).", "Together these used 35 vCPU-minutes."]}}